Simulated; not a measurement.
{"formula": "Hf3GeN", "space_group": "Cmcm", "property": "relaxed structure and formation energy", "method": {"name": "r²SCAN", "program": "dft", "known_error": "On compounds other than oxides and halides in our tests, it missed measured formation enthalpies by 0.06 eV per atom and volumes by 1.6% on average. Its competing phases and elements may have used one too. Put on one zero, their energies agreed within 0.13 meV per atom in nine of ten, but about one magnetic run in fifty ended in another state."}, "notes": ["A learned potential took the relaxation's first steps, and DFT finished it. No distortion of lower symmetry was looked for, except any that an order of spins or orbitals brings, so the crystal may be unstable against one.", "The values with spin–orbit coupling rest on a further run, with no atom moved. All the others leave it out.", "The hull is built from a list of measured and predicted phases of these elements, in the same method. Most of those were relaxed by a learned potential and then loosely by DFT, which in a few left the potential's cell as it was.", "In our tests the cohesive energies of 22 transition metals missed by 0.4 eV per atom on average, and a compound carries its elements' errors in proportion.", "The states at the Fermi level are averaged over about 0.1 eV.", "A label such as Hf1 counts that element's sites, in the structure's order.", "The formation energy is relative to hcp Hf, diamond Ge and N₂ molecules.", "Our list of phases has no other structure of this formula, so none was compared."], "values": {"formation_energy_eV_per_atom": -1.216, "energy_above_hull_meV_per_atom": 0, "cohesive_energy_eV_per_atom": 6.77, "band_gap_eV": 0.0, "states_at_fermi_level_per_eV_per_atom": 0.4, "unenhanced_sommerfeld_coefficient_mJ_per_K2_per_mol_of_atoms": 0.95, "density_g_per_cm3": 12.82, "volume_Å3_per_atom": 16.12, "magnetic_order": "none", "formation_energy_with_spin_orbit_eV_per_atom": -1.219, "band_gap_with_spin_orbit_eV": 0.0, "states_at_fermi_level_with_spin_orbit_per_eV_per_atom": 0.4, "dimensions_of_bonding": 3, "is_polar": false, "nearest_neighbours_Å": {"Hf–N": 2.22, "Hf–Ge": 2.7}, "neighbours": {"Hf1": "2 N at 2.22 Å (147° apart), 2 Ge at 2.70 Å and 10 Hf (4 at 3.17, 4 at 3.21 and 2 at 3.44 Å) [1 more Ge at 3.42 Å]", "Hf2": "2 N at 2.29 Å (97° apart), 3 Ge (2 at 2.76 and 1 at 2.87 Å) and 10 Hf at 3.03 to 3.44 Å", "Ge": "8 Hf (2 at 2.70, 4 at 2.76 and 2 at 2.87 Å)", "N": "6 Hf (2 at 2.22 and 4 at 2.29 Å) [NHf₆ octahedron, angles 83 to 97°]"}, "shortest_distances_of_other_pairs_Å": {"Ge–Ge": 3.44}, "lowest_mixture_of_other_formulas": [{"formula": "Hf2Ge", "space_group": "I4/mcm", "share_of_atoms": 0.6, "formation_energy_eV_per_atom": -0.718, "structure_is_from": "the Materials Project"}, {"formula": "HfN", "space_group": "P6_3/mmc", "share_of_atoms": 0.4, "formation_energy_eV_per_atom": -1.918, "structure_is_from": "OQMD"}], "energy_above_that_mixture_meV_per_atom": -19}, "structure": {"cell": {"a": 3.436, "b": 11.029, "c": 8.508}, "sites": [["Hf", "4c", 0, 0.0565, 0.25], ["Hf", "8f", 0, 0.3691, 0.0532], ["Ge", "4c", 0, 0.7459, 0.25], ["N", "4a", 0, 0, 0]], "relaxed_in": "r²SCAN", "before_relaxation": {"source": "a calculated one, made by putting other elements into a structure from the Materials Project or the Crystallography Open Database and relaxing it with the learned potential PET-OMat", "space_group": "Cmcm", "cell": {"a": 3.444, "b": 11.044, "c": 8.579}, "sites": [["Hf", "4c", 0, 0.0527, 0.25], ["Hf", "8f", 0, 0.369, 0.0518], ["Ge", "4c", 0, 0.7447, 0.25], ["N", "4a", 0, 0, 0]]}}, "notes_on_the_results": {"notes": ["The HfN in the mixture lies 39 meV per atom below a measured form, which is in space group Fm-3m (COD 1539063).", "The relaxed crystal is itself among the listed phases, one from Alexandria.", "No lower state came from starting with parallel spins."]}, "run_times": {"relaxation_and_ground_state": ["The learned potential PET-MAD, first guess at the structure, which DFT may not use (10 atoms): 7 s on 4 vCPUs (AMD EPYC).", "r²SCAN single point, 5 runs (10 atoms): from 12 s (240 k-points, light settings) to 26 s (576 k-points) on 4 vCPUs (AMD EPYC), summing to 92 s.", "r²SCAN relaxation, 2 runs (10 atoms): 14 s (288 k-points, 6 steps) and 16 s (576 k-points, 4 steps) on 16 vCPUs (AMD EPYC).", "r²SCAN single point with band energies (10 atoms, 288 k-points, bands at 238 k-points): 14 s on 16 vCPUs (AMD EPYC).", "r²SCAN single point with density of states (10 atoms, 108 k-points, 864-point k-mesh for the density of states): 9 s on 16 vCPUs (AMD EPYC).", "r²SCAN+SOC single point with density of states (10 atoms, 108 k-points, 864-point k-mesh for the density of states): 36 s on 16 vCPUs (AMD EPYC).", "Together these used 30 vCPU-minutes."]}}